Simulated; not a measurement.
{"property": "adsorption energy", "adsorbate": "N2", "adsorbate_name": "nitrogen", "adsorbate_formula": "N2", "surface": "bare Pt(111)", "series": ["Adsorption of light diatomic gases on bare Pt(111), changing the molecule", "Adsorption of N2 on the close-packed faces of bare metals, changing the metal"], "definition": "The energy of the slab with one adsorbate, less those of the relaxed clean slab and the free adsorbate, so that a negative one means binding. It has no zero-point, thermal or spin–orbit term.", "method": "Plane-wave PAW DFT, with a dipole correction and Gaussian smearing of 0.2 eV, extrapolated to none. r²SCAN+rVV10 relaxed the slabs at a cutoff of 570 eV with a Γ-centred 3×3 mesh. rev-vdW-DF2, vdW-DF2 and RPBE each relaxed the lowest structure and its references again, with no search of its own (so a looser form may be lower in it) and with the slab scaled to its own lattice, at 510 eV (570 for vdW-DF2). The free adsorbate is in a box, at Γ with 0.01 eV of smearing. The DFT code's cutoffs are the middle of a smooth edge, and its single points have its search for lower electronic states. The slab's runs have no spin.", "slab": "The slab was cut from the bulk crystal, with 4 atomic layers. The lowest 2 are held at the bulk's places. Its cell has 64 Pt, and one adsorbate on one side, which is 0.94 per nm².", "search": "The learned potential PET-MAD with D3 and another learned potential proposed poses from 208 starts and 24 further moves. DFT took a few steps in 10 trials, and went on to relax 3. The search was for the whole molecule, and didn't look for its reactions, whose products may lie much lower. Starts were put in contact, so a barrier may lie between the gas and a structure here.", "known_errors": "Against 16 measured energies of NH₃ and small organic molecules on Cu, Ag, Au and Pt, r²SCAN+rVV10 failed our check. It missed them by 0.22 eV on average (31% of their mean), always binding too strongly, and changes between like cases by 0.22 eV (42%). The other methods' errors in the energies were 11% in rev-vdW-DF2, 34% in vdW-DF2 and 55% in RPBE (4 cases). Against the RPA on its own structures, on Cu, Ru, Mo and TiN, r²SCAN+rVV10 bound molecules more strongly by 0.42 eV on average (44%, in 38 cases), and atoms and radicals by 0.45 eV (12%, in 17). rev-vdW-DF2 did so by 21% and 13%. In 70 random cases, two searches that were at least as thorough as this one differed by over 0.05 eV in five (by up to 1.2 eV, or about 50%), and in a sixth only one of them found a minimum with the molecule whole. So a lower structure is missed in a few per cent or more. In 25 cases, 1.3 to 2 times the area moved the energy by 0.02 eV on average (1%), and 0.19 at most. On ten metallic faces two more held layers moved CO's and O's energies by 0.06 eV on average (2%), and by 0.13 at most.", "notes": ["The energies here count from the unsheared slab, with the crystal's own stacking."], "adsorption_energy_eV": {"r²SCAN+rVV10": -0.38, "rev-vdW-DF2": -0.28, "vdW-DF2": -0.05, "RPBE": 0.11}, "agreement": "The functionals disagree on the sign, which is negative only in r²SCAN+rVV10, rev-vdW-DF2 and vdW-DF2. They span 0.49 eV, or 129% of r²SCAN+rVV10's value.", "in_r²SCAN+rVV10": {"geometry": {"about": "A bond here is a distance within 0.4 Å of the sum of two covalent radii, or 0.3 Å with H.", "binding": "1 of its N is bonded to 1 Pt of the surface.", "bonds_to_the_surface": {"adsorbate N to surface Pt": {"ang": [1.95], "bond_index_ICOBI": [0.47]}}, "height_of_its_lowest_N_over_the_outermost_Pt_ang": 2.08, "its_most_changed_bonds_free_and_adsorbed_ang": {"N–N": [[1.092, 1.104]]}, "largest_move_in_the_slab_but_for_H_ang": {"Pt": 0.13}, "shortest_distance_to_its_periodic_images_ang": 11.1}, "parts_of_the_energy_eV": {"straining_the_slab": 0.11, "straining_the_adsorbate": 0.01, "joining_the_two_in_those_shapes": -0.5}, "rVV10's_term_within_the_whole_eV": -0.16, "bader_charges_e": {"net_on_the_adsorbate's_atoms": -0.08, "at_its_closest_bonds_before_and_after": {"adsorbate N": [0.0, -0.22], "surface Pt": [-0.05, 0.18]}}, "dipole_of_the_free_adsorbate_debye": 0.0, "work_function_clean_and_covered_eV": [5.82, 5.61], "d_band_centre_of_the_clean_site_from_the_fermi_level_eV": {"Pt": -2.36}, "vibrations": {"about": "Harmonic and unscaled. The slab is fixed. Modes against the surface are rough, and those under 100 cm⁻¹ aren't listed.", "free_per_cm": [2430], "adsorbed_per_cm": [2280, 315, 308, 307], "change_of_zero_point_energy_on_adsorption_eV": 0.06}, "other_relaxed_structures": [{"binding": "No atom of it is within bonding distance of the surface, and it has no ordinary hydrogen bond.", "energy_from_the_same_zero_eV": -0.15}], "structure": {"about": "In Å, from the slab's nearest atom, with z along the outward normal.", "cell_ang": [[11.102, 0.0, 0.0], [-5.551, 9.615, 0.0], [0.0, 0.0, 24.0]], "adsorbate": ["N 0.00 0.00 1.95", "N 0.00 0.00 3.05"], "nearest_atoms_of_the_slab": ["Pt 0.00 0.00 0.00", "Pt -1.41 -2.44 -0.14", "Pt 1.41 -2.44 -0.14", "Pt -2.82 0.00 -0.14", "Pt -1.41 2.44 -0.14", "Pt 2.82 0.00 -0.14", "Pt 1.41 2.44 -0.14", "Pt 1.37 0.79 -2.37", "Pt -1.37 0.79 -2.37", "Pt 0.00 -1.58 -2.37"]}}, "as_the_other_functionals_relaxed_it": {"rev-vdW-DF2": {"lattice_longer_by_percent": 0.7, "bond_from_its_N_to_Pt_ang": 1.96}, "vdW-DF2": {"lattice_longer_by_percent": 4.9, "bond_from_its_N_to_Pt_ang": 2.07}, "RPBE": {"lattice_longer_by_percent": 1.7, "bond_from_its_N_to_Pt_ang": 1.98}}, "orbital_levels_from_the_vacuum_eV": {"about": "An empty level within 1.2 eV of the vacuum is left out.", "r²SCAN+rVV10": {"free_adsorbate": {"highest_filled": -10.7, "lowest_empty": -1.54}}}, "runs_below": "They are those on the slab with its adsorbate, and any that ran out of memory. The references' had like inputs, and are left out with their warnings. The first steps were stopped after six on purpose, which the DFT code can call a failure.", "run_times": ["relaxations with a learned potential, and not DFT (66 atoms): 8 s on one shared H100.", "search for poses with the learned potential PET-MAD-S 1.6.0 and D3 (66 atoms): 591 s on 16 vCPUs (AMD EPYC).", "r²SCAN+rVV10 first steps from several poses in the DFT code, 3 runs (66 atoms): 1,130 to 1,603 s each on 8 vCPUs (AMD EPYC, Intel Xeon).", "r²SCAN+rVV10 relaxation (66 atoms): 710 s on 8 vCPUs (Intel Xeon).", "r²SCAN+rVV10 forces at displaced structures, for vibrations, in the DFT code (66 atoms): 2,286 s on 8 vCPUs (AMD EPYC).", "r²SCAN+rVV10 single point, 2 runs (66 atoms): 404 to 729 s each on 8 vCPUs (Intel Xeon).", "rev-vdW-DF2 relaxation (66 atoms): 259 s on 8 vCPUs (Intel Xeon).", "rev-vdW-DF2 single point (66 atoms): 207 s on 8 vCPUs (Intel Xeon).", "vdW-DF2 relaxation (66 atoms): 348 s on 8 vCPUs (AMD EPYC).", "vdW-DF2 single point (66 atoms): 132 s on 8 vCPUs (AMD EPYC).", "RPBE relaxation (66 atoms): 276 s on 8 vCPUs (Intel Xeon).", "RPBE single point (66 atoms): 180 s on 8 vCPUs (Intel Xeon)."]}